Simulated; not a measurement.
{"formula": "BiOI", "space_group": "P4/nmm", "property": "relaxed structure and ground state", "method": {"name": "BLYP", "program": "dft", "in_general": "The crystal is relaxed with density functional theory in a plane-wave PAW code, using BLYP, a GGA functional, with spin. DFT starts from a learned potential's guess (PET-MAD or PET-OMat) where that lies near the starting structure, and from the starting structure too where the guess goes far. A few collinear magnetic orders are tried wherever a moment survives, and the relaxation keeps the starting symmetry unless such an order lowers it. All this is at 0 K, for perfectly ordered crystals, without zero-point energy, spin–orbit coupling, a Hubbard U or long-range dispersion forces.", "caveats": ["Spin–orbit coupling, which is left out, may narrow or close this gap. In our tests on 266 insulators with bismuth, pooled over methods from PBE and r²SCAN to hybrids and G₀W₀, it took 0.45 eV off the gap in the median, and up to 1.7."]}, "caution": "Some of these results are doubtful; see the notes after them.", "values": {"volume_Å3_per_atom": 42.74, "density_g_per_cm3": 4.56, "formation_energy_eV_per_atom": -0.914, "band_gap_eV": 1.33, "least_direct_gap_eV": 1.68, "magnetic_order": "none"}, "structure": {"origin_choice": 2, "cell": {"a": 4.101, "c": 15.252}, "sites": [["Bi", "2c", 0.25, 0.25, 0.0815], ["O", "2a", 0.75, 0.25, 0], ["I", "2c", 0.25, 0.25, 0.791]], "relaxed_in": "BLYP", "starting_structure": "a measured one from the Crystallography Open Database", "before_relaxation": {"space_group": "P4/nmm", "origin_choice": 2, "cell": {"a": 3.994, "c": 9.155}, "sites": [["Bi", "2c", 0.25, 0.25, 0.1336], ["O", "2a", 0.75, 0.25, 0], ["I", "2c", 0.25, 0.25, 0.6659]]}}, "measured": ["The calculation began from the structure of COD 4341500 (Kandanapitiye et al., Inorganic Chemistry, 2014, doi:10.1021/ic5011709)."], "notes_on_the_results": {"notes": ["Relaxed BiOI: space group P4/nmm, 6 atoms in the primitive cell, 42.74 Å³ per atom, 4.56 g/cm³", "Neighbours: Bi has 4 O at 2.40 Å and 4 I at 3.49 Å [BiO₄I₄ square antiprism]. O has 4 Bi at 2.40 Å. I has 4 Bi at 3.49 Å. The shortest Bi–Bi distance is 3.82 Å.", "The strongest bonds, judged by their lengths, form layers.", "DFT ends in this structure from a learned potential's guess, which lay near the starting structure.", "Formation energy: −0.914 eV per atom, from rhombohedral Bi (space group R-3m), O₂ molecules and solid I₂ (space group Cmce).", "Magnetism: no moments survive from a start with parallel spins.", "Band gap (BLYP): 1.33 eV, indirect, from a point near k = (0.48, 0, 0.5) to Γ. The least direct gap is 1.68 eV, at Γ. Spin–orbit coupling, which is left out, may narrow or close this gap. In our tests on 266 insulators with bismuth, pooled over methods from PBE and r²SCAN to hybrids and G₀W₀, it took 0.45 eV off the gap in the median, and up to 1.7. Here k is in the reciprocal axes of the conventional cell."], "on_the_method": {"caveats": ["Its layers, chains or molecules are all but unbound in this functional, so its volume probably depends on where the relaxation stopped."]}}, "run_times": {"this_calculation": ["BLYP single point (6 atoms, 64 k-points, spin-polarised): 6 s on 4 vCPUs (AMD EPYC).", "BLYP relaxation, 3 runs (6 atoms): from 6 s (32 k-points, cell with vacuum, 2 steps) to 38 s (64 k-points, 27 steps) on 4 vCPUs (AMD EPYC), summing to 54 s.", "BLYP single point with band energies, 3 runs (6 atoms, 32 k-points, cell with vacuum): from 4 s (bands at 7 k-points) to 8 s (bands at 43 k-points) on 4 vCPUs (AMD EPYC), summing to 17 s.", "Together these used 5.1 vCPU-minutes."]}}